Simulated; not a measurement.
{"formula": "BaCa2Si3O9", "space_group": "P-1", "property": "point defect", "of": {"defect": "Li on Ca's site", "site": ["Ca", "2i", 0.2749, 0.2208, 0.4891]}, "method": {"name": "HSE06 supercell at one k-point, with the atoms held where r²SCAN left them after a search in PBEsol, and corrected for its size", "program": "VASP 6.6.1, with our DFT code for the band gap and the permittivities, and pydefect 0.10.1 for the correction", "known_error": "Only two deep acceptors' levels were checked, which were 0.06 and 0.13 eV deeper than measured; it binds localised holes less deeply than our study in r²SCAN, by up to 2 eV in the widest gaps."}, "notes": ["Only the nearest neighbours are listed, so longer bonds may be left out.", "The remaining notes are on the crystal's structure and ground state.", "The gap in r²SCAN is typically 20 to 30% too narrow, by our tests."], "caution": "Some of these results are doubtful; see the notes after them.", "values": {"host_band_gap_eV": 6.51, "stable_charges": [0, -1], "further_charges_may_be_stable": true, "transition_levels": [{"charges": "0/-1", "above_valence_band_eV": 1.0, "below_conduction_band_eV": 5.51}]}, "structure": {"cell": {"a": 6.693, "b": 6.759, "c": 9.622, "alpha": 88.28, "beta": 69.79, "gamma": 77.73}, "sites": [["Ba", "2i", 0.1691, 0.4515, 0.1514], ["Ca", "2i", 0.2261, 0.9379, 0.8277], ["Ca", "2i", 0.2749, 0.2208, 0.4891], ["Si", "2i", 0.2306, 0.7351, 0.4809], ["Si", "2i", 0.2917, 0.9413, 0.1951], ["Si", "2i", 0.3766, 0.4036, 0.7764], ["O", "2i", 0.0385, 0.6407, 0.5866], ["O", "2i", 0.138, 0.8618, 0.3548], ["O", "2i", 0.1534, 0.0087, 0.0892], ["O", "2i", 0.2275, 0.601, 0.8755], ["O", "2i", 0.2337, 0.2669, 0.7366], ["O", "2i", 0.337, 0.8729, 0.5557], ["O", "2i", 0.4001, 0.1134, 0.2328], ["O", "2i", 0.4252, 0.5454, 0.3722], ["O", "2i", 0.4826, 0.7298, 0.1242]], "relaxed_in": "r²SCAN", "starting_structure": "a measured one from the Crystallography Open Database"}, "ground_state": {"method": "r²SCAN", "program": "our DFT code", "energy_above_hull_meV_per_atom": 0, "magnetic_order": "none"}, "notes_on_the_results": {"notes": ["Charges from +1 to −1 were calculated, in a supercell of 90 atoms whose images lie 10.5 Å apart. There, at one mean-value k-point, away from Γ, VASP relaxed ten defect structures with PBEsol, and then, with r²SCAN, the best at each charge that the defect held. A relaxation stops, often at its first step in the second functional, once it is predicted to gain under 4 meV more in the first or 8 meV in the second, and that gain is counted. One that runs out of steps may have up to 50 meV left. The size correction (after Kumagai and Oba) uses a static permittivity of 8.8 to 12.1 by axis. Of two sites it is on the one that is lowest at a charge of −1, by 0.30 eV in PBEsol. Its other charges were started only there, and on another site its levels may differ.", "VASP then ran HSE06 on two of the defect's structures and on the perfect cell, with the atoms held. Those are the states that were stable in r²SCAN or might become so, and the hybrid hasn't tested any other charge. The valence-band top is the perfect cell's highest level, moved by r²SCAN's step from its k-point to the true top, and the gap of 6.5 eV is HSE06's by our DFT code.", "As the Fermi level rises through the gap, the defect's charge goes from 0 to −1. (0/−1) lies 1.00 eV above the valence-band top and 5.51 eV below the conduction-band bottom. No positive state was found to be stable in the gap (but no starting structure put a second hole into the first one's distortion).", "Counting from the valence-band top, the study from r²SCAN's energies, in the same gap, has (0/−1) at 1.71 eV. That study's energy at a charge of 0 isn't plain r²SCAN's, whose self-interaction tends to spread a carrier. The trapped hole's energy is taken from its orbital, as calculated in the same structure without that carrier.", "At a charge of −1, it has 4 O at 1.98 to 2.49 Å, where Ca had 7 O at 2.32 to 2.82 Å (of which 3 O are now 3.06 to 3.49 Å away), and lies 0.7 Å off the site. At a charge of 0, with one unpaired electron and 87% of the atoms' spin on two O, it has 3 O at 1.97 to 2.02 Å, where Ca had 7 O at 2.32 to 2.82 Å (of which 4 O are now 2.61 to 3.30 Å away), and lies 0.7 Å off the site.", "With self-interaction taken out, the study in r²SCAN traps a hole 1.71 eV from the valence-band top, at a charge of 0. Methods can differ by half an eV or more on such a carrier, even on one structure.", "HSE06 often makes so wide a gap too narrow, by a few tenths of an eV or, in the widest, by over 2 eV, so levels may lie further from one edge or both than is given, and one just inside the true gap may be missed."]}, "run_times": {"this_property": ["Our DFT code, r²SCAN single point (30 atoms, 24 k-points): 13 s on 4 vCPUs (AMD EPYC).", "Our DFT code, HSE06 single point with band energies (30 atoms, 18 k-points, bands at 3 k-points): 3.0 min on 16 vCPUs (AMD EPYC).", "Our DFT code, r²SCAN single point with band energies (30 atoms, 60 k-points, bands at 4 k-points): 13 s on 16 vCPUs (AMD EPYC).", "Our DFT code, r²SCAN DFPT Γ-point phonons, permittivity and Born charges with their ground state (30 atoms, 24 k-points, further k-points of its own for the field's response): 80 s on 16 vCPUs (AMD EPYC).", "pydefect, finite-size charge corrections, 22 runs: 2 to 4 s each on 4 vCPUs, summing to 54 s.", "Its runs, timed or not, include those on the perfect crystal, and the semilocal search for the defect's structures."]}}